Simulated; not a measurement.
{"formula": "CuI", "space_group": "F-43m", "property": "sound speeds, the Debye temperature, and rough estimates of the thermal conductivity", "method": {"name": "Christoffel's equation for sound, starting from the crystal as relaxed in BLYP", "program": "dft", "run_in": "BLYP", "by_quantity": ["Debye temperature, longitudinal speed of sound, transverse speed of sound: BLYP, from the elastic constants"], "in_general": "The elastic constants, from strained cells in the ground state's own method, give the speeds and the Debye temperature. Cahill's model gives the conductivity of a glass, and Slack's formula a rough one for the crystal, with no scattering calculated and the anharmonicity guessed from Poisson's ratio. In our test on 51 measured crystals, with r²SCAN's elastic constants, Slack's was typically off by a factor of 2.6, either way. The ground state's own program gives the stresses. Our own scripts fit the elastic constants to them, and apply the published formulas."}, "values": {"longitudinal_sound_speed_of_a_polycrystal_in_km/s": 3.08, "shear_sound_speed_of_a_polycrystal_in_km/s": 1.65, "Debye_mean_of_the_sound_speeds_in_km/s": 1.82, "highest_sound_speed_in_any_direction_in_km/s": 3.31, "lowest_sound_speed_in_any_direction_in_km/s": 1.27, "acoustic_impedance_of_a_polycrystal_in_MRayl": 15.9, "Debye_temperature_from_the_elastic_constants_in_K": 173, "least_lattice_thermal_conductivity_at_300_K_by_Cahill's_model_in_W/(m_K)": 0.35, "lattice_thermal_conductivity_at_300_K_by_Slack's_formula_in_W/(m_K)": 3.2}, "structure": {"cell": {"a": 6.251}, "sites": [["Cu", "4a", 0, 0, 0], ["I", "4c", 0.25, 0.25, 0.25]], "relaxed_in": "BLYP", "starting_structure": "a measured one from the Crystallography Open Database"}, "notes_on_the_results": {"notes": ["Sound, from the elastic constants by the DFT code's BLYP: in a polycrystal 3.08 km/s lengthwise and 1.65 in shear, from a bulk modulus of 30.3 GPa, a shear modulus of 14.1 GPa and a density of 5.18 g/cm³. Its acoustic impedance is 15.9 MRayl.", "The three waves' speeds in km/s are 2.83, 1.96 and 1.96 along a. Over all directions they range from 1.27 to 3.31.", "Debye temperature: 173 K, from a mean speed of 1.82 km/s, which is over the single crystal's directions and weights the slowest waves most.", "Cahill's model gives 0.35 W/(m K) at 300 K for the conductivity that its lattice would have as a glass, which is roughly the least that it could have.", "Slack's formula gives 3.2 W/(m K) at 300 K, for 2 atoms in the primitive cell and a Grüneisen parameter of 1.77, which is only guessed from Poisson's ratio, 0.30. No scattering of phonons was calculated."]}, "run_times": {"this_calculation": ["BLYP relaxation in a fixed cell for the elastic constants, 2 runs (2 atoms, 1,024 k-points, 3 steps): 15 s each on 4 vCPUs (Intel Xeon)."]}}